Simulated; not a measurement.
{"material": "P6₃/mmc Ru(0001) on P2₁/m Nb₂Se₃(10-1)", "family": "joints between two conductors", "design": {"substrate": "Nb2Se3", "film": "Ru", "fit": 1}, "method": "One abrupt interface between two stoichiometric slabs in vacuum, at 0 K, with the film strained to the substrate. Indices are on the axes of each space group's standard setting. Each crystal was relaxed beforehand in r²SCAN+rVV10 in VASP. The learned potential PET-MAD ranked its faces and endings, and with D3 chose the arrangement, and but for magnetic metals and some other magnets set the film's thinning and inner displacements and each slab's far face, which DFT holds as they are. r²SCAN+rVV10 in our DFT code (PAW, 480 eV, dipole correction) relaxed up to 6 Å on each side of the interface, and the same atoms of each slab alone, for up to three pairs of endings. The values are those of the pair with the highest work of separation less the cost of its two cuts, which is the potential's less what the bare slabs gain in DFT.", "check_against_measurements": {"summary": "The works were compared with published values for 30 pairs. The 6 pairs of solid elements, whose values rest on estimated surface energies, were 0.27 J/m² off (root mean square), but the 24 of a metal on a carbide, nitride or boride, mostly measured as liquid drops and then raised by 28% (the median by which the solid metals' calculated surface energies exceed their liquids' measured surface tensions), were 1.3 J/m² too high on average, and their differences hardly beat predicting none (1.15 against 1.26 J/m²). The work functions of 41 faces, nearly all of elements, were 0.31 eV off, and 0.11 eV too low on average. Works between other compounds, and the distance, are unchecked. About a fifth of the library was added after this comparison: most of its magnets, ordered alloys and semimetals, every crystal of over 24 atoms, and those with Pr, Nd or a noble gas.", "properties": {"work of separation": {"bar": "missed, with an error in a change of 1.18 J/m², against a bar of 0.45 and 1.44 for predicting no change", "least_change_taken_as_resolved": "1.45 J/m²"}, "contact potential": {"bar": "missed, with an error in a change of 0.41 eV, against a bar of 0.30 and 0.82 for predicting no change", "least_change_taken_as_resolved": "0.45 eV"}}}, "warnings": ["Nothing tests how far the two crystals would react in time, or whether this interface could be grown. Other faces, endings or oxygen contents can give very different values."], "substrate": {"formula": "Nb2Se3", "space_group": "P2_1/m", "lattice_lengths_A": [6.554, 3.453, 9.237], "face": "(10-1)", "cells_in_the_ending": 1, "outer_planes_before_relaxing": "Se₂, NbSe at 0.6 Å, Nb₂ at 1.8 Å, NbSe at 3.1 Å", "on_the_relaxed_bare_face": "each element's outermost atom lies at a depth of 0.0 Å for Se and 1.0 Å for Nb", "bare_work_function_eV": 4.84}, "film": {"formula": "Ru", "space_group": "P6_3/mmc", "lattice_lengths_A": [2.699, 2.699, 4.267], "face": "(0001)", "cells_in_the_ending": 1, "outer_planes_before_relaxing": "Ru, Ru at 2.1 Å", "note": "The lattice lengths are the unstrained crystal's, and the bare levels the strained film's.", "bare_work_function_eV": 5.12}, "fit": "11 cells of Ru(0001) on 2 of Nb₂Se₃(10-1), with [5-4-10] along [010], in 68.8 Å² and 106 atoms; the film is strained by +3.5% and −4.2% in the plane and +0.4% along its normal", "values": {"work_of_separation_J_per_m2": 1.9, "shortest_distance_across_A": 2.43, "contact_potential_eV": 0.28}, "standard_errors": {}, "definitions": {"work_of_separation_J_per_m2": "The energy to part the interface into two relaxed slabs, with the film still strained.", "shortest_distance_across_A": "The shortest distance between an atom of the substrate and one of the film.", "contact_potential_eV": "The film's work function less the substrate's, on the bare faces that join."}, "search": ["the learned potential PET-MAD, with D3's dispersion, relaxed 32 placings, and has a work of separation of 2.00 J/m² for this one", "Nb₂Se₃ ends, before relaxing and in one cell of its face, in Se₂, NbSe at 0.6 Å, Nb₂ at 1.8 Å, NbSe at 3.1 Å", "Ru ends, before relaxing and in one cell of its face, in Ru, Ru at 2.1 Å"], "other_endings": [], "bonding": "shortest distance across 2.43 Å (Ru–Se, the film's atom first); contacts within 1.17 times their covalent radii and 0.7 Å of both atoms' shortest: Ru–Se 18.9 per nm² at 2.43–3.11 Å, Ru–Nb 8.7 per nm² at 2.91–3.32 Å", "structure": {"cell_A": [[6.906, 0.0, 0.0], [0.0, 9.964, 0.0], [0.0, 0.0, 35.84]], "symbols": "Se Se Se Nb Nb Nb Nb Se Se Se Se Se Se Nb Nb Nb Nb Se Se Se Se Se Se Nb Nb Nb Nb Se Se Se Se Se Se Nb Nb Nb Nb Se Se Se Ru Ru Ru Ru Ru Ru Ru Ru Ru Ru Ru Ru Ru Ru Ru Ru Ru Ru Ru Ru Ru Ru Ru Ru Ru Ru Ru Ru Ru Ru Ru Ru Ru Ru Ru Ru Ru Ru Ru Ru Ru Ru Ru Ru Ru Ru Ru Ru Ru Ru Ru Ru Ru Ru Ru Ru Ru Ru Ru Ru Ru Ru Ru Ru Ru Ru", "substrate_atoms": 40, "positions_from_the_learned_potential_A": [[0.87, 9.72, 6.97], [2.59, 6.45, 6.83], [0.87, 3.46, 7.33], [2.6, 1.62, 7.8], [2.59, 8.32, 8.54], [0.86, 5.9, 8.67], [0.87, 2.66, 9.84], [2.59, 0.77, 10.14], [0.87, 7.8, 10.34], [2.59, 4.66, 10.49], [0.86, 2.53, 12.76], [2.57, 9.27, 12.85], [0.85, 6.32, 13.29], [2.58, 4.47, 13.57], [2.77, 1.29, 14.4], [0.71, 8.73, 14.52], [0.95, 5.48, 15.79], [2.59, 3.51, 16.02], [0.9, 0.7, 16.07], [2.52, 7.6, 16.14], [4.32, 9.72, 6.97], [6.04, 6.45, 6.83], [4.32, 3.46, 7.33], [6.05, 1.62, 7.8], [6.04, 8.32, 8.54], [4.31, 5.9, 8.67], [4.32, 2.66, 9.84], [6.05, 0.77, 10.14], [4.32, 7.8, 10.34], [6.05, 4.66, 10.49], [4.33, 2.58, 12.68], [6.01, 9.35, 12.72], [4.33, 6.32, 13.33], [6.05, 4.46, 13.58], [5.89, 1.29, 14.44], [4.4, 8.75, 14.56], [4.14, 5.55, 15.84], [6.0, 3.62, 16.05], [4.31, 0.62, 16.34], [6.03, 7.51, 16.3], [4.68, 8.5, 29.01], [3.68, 9.7, 26.94], [4.69, 8.49, 24.79], [3.69, 9.7, 22.67], [4.71, 8.48, 20.55], [3.69, 9.69, 18.52], [6.56, 0.35, 29.01], [5.56, 1.55, 26.94], [6.58, 0.34, 24.79], [5.57, 1.55, 22.67], [6.58, 0.35, 20.54], [5.58, 1.53, 18.47], [2.17, 9.4, 29.01], [1.17, 0.64, 26.94], [2.18, 9.39, 24.79], [1.18, 0.65, 22.68], [2.17, 9.39, 20.55], [1.16, 0.64, 18.47], [5.93, 3.06, 29.01], [4.93, 4.26, 26.94], [5.95, 3.05, 24.79], [4.94, 4.26, 22.66], [5.97, 3.06, 20.5], [4.95, 4.28, 18.36], [1.54, 2.16, 29.01], [0.54, 3.36, 26.94], [1.55, 2.15, 24.79], [0.55, 3.36, 22.67], [1.56, 2.17, 20.5], [0.54, 3.37, 18.41], [4.05, 1.25, 29.01], [3.05, 2.45, 26.94], [4.07, 1.24, 24.79], [3.06, 2.46, 22.66], [4.07, 1.26, 20.52], [3.06, 2.45, 18.43], [5.3, 5.78, 29.01], [4.31, 6.98, 26.94], [5.32, 5.77, 24.79], [4.32, 6.96, 22.67], [5.33, 5.75, 20.49], [4.34, 6.92, 18.45], [0.91, 4.88, 29.01], [6.82, 6.07, 26.94], [0.93, 4.87, 24.79], [6.83, 6.06, 22.67], [0.94, 4.86, 20.48], [6.87, 6.08, 18.43], [3.42, 3.97, 29.01], [2.42, 5.17, 26.94], [3.44, 3.96, 24.79], [2.43, 5.16, 22.66], [3.45, 3.96, 20.47], [2.47, 5.19, 18.34], [0.28, 7.59, 29.01], [6.19, 8.79, 26.94], [0.3, 7.58, 24.79], [6.2, 8.79, 22.68], [0.31, 7.57, 20.54], [6.23, 8.75, 18.5], [2.79, 6.69, 29.01], [1.8, 7.89, 26.94], [2.81, 6.68, 24.79], [1.81, 7.87, 22.67], [2.83, 6.65, 20.49], [1.86, 7.88, 18.49]], "relaxed_positions_A": [[0.87, 9.72, 6.97], [2.59, 6.45, 6.83], [0.87, 3.46, 7.33], [2.6, 1.62, 7.8], [2.59, 8.32, 8.54], [0.86, 5.9, 8.67], [0.87, 2.66, 9.84], [2.59, 0.77, 10.14], [0.87, 7.8, 10.34], [2.59, 4.66, 10.49], [0.86, 2.52, 12.81], [2.59, 9.25, 12.8], [0.86, 6.27, 13.4], [2.58, 4.41, 13.69], [2.68, 1.21, 14.45], [0.85, 8.74, 14.58], [0.96, 5.44, 15.89], [2.63, 3.47, 16.15], [0.9, 0.69, 16.18], [2.55, 7.57, 16.24], [4.32, 9.72, 6.97], [6.04, 6.45, 6.83], [4.32, 3.46, 7.33], [6.05, 1.62, 7.8], [6.04, 8.32, 8.54], [4.31, 5.9, 8.67], [4.32, 2.66, 9.84], [6.05, 0.77, 10.14], [4.32, 7.8, 10.34], [6.05, 4.66, 10.49], [4.34, 2.55, 12.79], [6.04, 9.29, 12.8], [4.32, 6.26, 13.41], [6.07, 4.42, 13.74], [5.96, 1.21, 14.51], [4.33, 8.72, 14.57], [4.18, 5.51, 15.93], [6.03, 3.56, 16.21], [4.29, 0.54, 16.33], [6.04, 7.5, 16.36], [4.65, 8.55, 29.1], [3.66, 9.75, 27.03], [4.67, 8.54, 24.88], [3.67, 9.75, 22.74], [4.7, 8.53, 20.63], [3.67, 9.79, 18.62], [6.54, 0.4, 29.1], [5.54, 1.6, 27.03], [6.55, 0.39, 24.88], [5.55, 1.6, 22.74], [6.56, 0.39, 20.61], [5.54, 1.58, 18.55], [2.14, 9.45, 29.1], [1.14, 0.69, 27.03], [2.16, 9.44, 24.88], [1.15, 0.7, 22.74], [2.17, 9.44, 20.65], [1.16, 0.67, 18.6], [5.91, 3.11, 29.1], [4.91, 4.31, 27.03], [5.93, 3.1, 24.88], [4.92, 4.3, 22.72], [5.96, 3.09, 20.59], [4.94, 4.33, 18.51], [1.51, 2.21, 29.1], [0.52, 3.41, 27.03], [1.53, 2.2, 24.88], [0.53, 3.41, 22.74], [1.54, 2.23, 20.59], [0.53, 3.43, 18.49], [4.03, 1.3, 29.1], [3.03, 2.5, 27.03], [4.04, 1.29, 24.88], [3.03, 2.5, 22.75], [4.05, 1.32, 20.6], [3.03, 2.52, 18.56], [5.28, 5.83, 29.1], [4.28, 7.03, 27.03], [5.3, 5.82, 24.88], [4.3, 7.02, 22.73], [5.32, 5.82, 20.6], [4.34, 6.93, 18.53], [0.89, 4.93, 29.1], [6.79, 6.12, 27.03], [0.9, 4.92, 24.88], [6.81, 6.11, 22.75], [0.92, 4.92, 20.59], [6.86, 6.13, 18.53], [3.4, 4.02, 29.1], [2.4, 5.22, 27.03], [3.41, 4.01, 24.88], [2.41, 5.21, 22.73], [3.44, 4.01, 20.58], [2.47, 5.2, 18.48], [0.26, 7.64, 29.1], [6.17, 8.84, 27.03], [0.28, 7.63, 24.88], [6.18, 8.83, 22.74], [0.3, 7.62, 20.61], [6.21, 8.78, 18.58], [2.77, 6.74, 29.1], [1.77, 7.94, 27.03], [2.79, 6.73, 24.88], [1.79, 7.92, 22.75], [2.82, 6.7, 20.57], [1.85, 7.94, 18.58]], "largest_force_eV_per_A": 0.066}, "run_times": ["structure search with the learned potential PET-MAD and D3 (106 atoms): 132 s on 16 vCPUs (AMD EPYC).", "r²SCAN+rVV10 relaxation of a slab in our DFT code, 3 runs (40 to 106 atoms): 57 to 521 s each on 16 vCPUs (AMD EPYC, Intel Xeon).", "r²SCAN+rVV10 single point of a slab in our DFT code, 3 runs (40 to 106 atoms): 51 to 340 s each on 16 vCPUs (AMD EPYC, Intel Xeon)."]}